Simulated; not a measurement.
{"material": "amorphous SiO₂/largely crystalline HfO₂ with an oxide layer of Sr, at 10.9×10¹⁴ cations/cm²", "family": "thinner and thicker dipole layers between amorphous silica and largely crystalline hafnia", "design": {"dopant": "Sr", "codopant": null, "share": 50, "cations": 12}, "added_cations_1e14_per_cm2": {"Sr": 10.88}, "method": "Learned potentials made this structure. NEP89 quenched the two films, and PET-MAD relaxed them, and then, with every mass set to 25 u, melted the middle of the stack at 5000 K, held it at 3200 K for 4.5 ps, cooled it to 1400 K in 9 ps and then to 100 K, and relaxed it. r²SCAN at 500 eV (PAW, Γ point, dipole correction) then relaxed it for up to 12 steps, towards 0.12 eV/Å. Atoms tagged 0 stayed where the potentials put them, and those tagged 2 moved as one body. The undoped stacks' and crystalline oxides' values were calculated beforehand in the DFT code, with the same PAW files. A threshold shift is the vacuum step of a blank, which is the same stack with a layer of HfO₂, less this stack's. The blank's layer has as many cations as this one. What HSE06 adds to the blank is taken from a blank with eight. No cell was tested for whether bonds still join the silica to the hafnia.", "check_against_measurements": "At this dose the method failed its check. With La, Al and Y, mean shifts from the blank were 0.37 V off, where predicting no shift gives 0.29, though the three came out in the measured order. From the stack with no layer, which wasn't the check's zero, they were 0.20 V off. The measured values were interpolated or scaled from other doses, and the other elements and quantities are unchecked at this one. Measured with Sr alone, in other stacks: the most negative of five caps of unknown dose (Kirsch et al., Applied Physics Letters, 2008), whose shifts were 0.25 to 0.6 V in size (Sivasubramani et al., VLSI Symposium 2007).", "limits": "There is no silicon channel, gate metal or fixed charge, and the layer was put at the interface by hand. The potentials have no explicit long-range electrostatics. PET-MAD's energies favour large dipoles more than r²SCAN's do, so it probably exaggerates differences between layers. The slab's free faces can set its gap. The melt's height is fixed by an assumed volume for each oxide, which the added thickness mostly repeats.", "note": "This is one small glass. Its step scatters from glass to glass by 0.6 to 1.2 V, depending on the layer, so only the mean of many is a prediction. A state's shares are as the DFT code divides it among the atoms, and another division would give other shares.", "zero_of_the_shifts": "The blank only adds HfO₂ to HfO₂, which should shift nothing, yet its vacuum step lies 0.41 ± 0.05 V from that of the stack with no layer, for an unknown cause. So the zero of these shifts is unsure by about that much, and those from the blank were mostly more negative than the measured ones.", "threshold_shift_of_all_cells_V": {"mean": -1.608, "standard_error": 0.092, "cells": 128, "mean_from_the_stack_with_no_layer": -1.198}, "r2SCAN": {"vacuum_step_hafnia_less_silica_eV": 2.992, "slab_gap_eV": 1.183, "highest_filled_state_shares": {"O": 0.95, "Si": 0.0, "Hf": 0.04, "Sr": 0.01}, "lowest_empty_state_shares": {"O": 0.68, "Si": 0.25, "Hf": 0.0, "Sr": 0.07}, "threshold_shift_V": -4.543, "largest_force_left_eV_per_angstrom": 0.108, "dopants": {"Sr": {"effective_coordination_number": 4.74, "oxygen_bond_angstrom": 2.491, "share_of_its_oxygens_on_Si": 0.47, "share_of_its_oxygens_on_Hf": 0.7}}, "Si_O_Si_bridges": 40, "oxygens_on_one_Si": 16, "O_O_bonds": 0}, "structure_from_the_learned_potentials": {"cell_angstrom": [10.5, 10.5, 30.0], "elements": "O Si Si O O O Si O O O O Si O Si Si O Si Si O O O Si Si O O O O O O O O O Si O O O Si Si O O O Si O O O O Si O Si O Si O O O O Si O O Si Si O O Si Si O O Si O Si O O O Hf O O Hf O O Hf O O O Hf Hf Hf O O Hf O O Hf O O Hf O O O Hf O O O O O O Hf Hf O O O O O O O O O O O Hf Hf O O O O O O Hf Hf O O Hf O O Hf Hf Hf O O O O Hf O Hf Hf Hf O O Sr Sr O Sr O Sr O Sr Sr O O Sr Sr Sr O Sr Sr O O O Sr O", "tags": "110111100111101011111011101101111001010000000011000001100111110010010000122122112221122122111222111111122111211212221221112122122211222221111221111111111111111111111111", "positions_angstrom": [[0.51, 8.767, 9.943], [1.643, 7.575, 10.425], [0.545, 3.571, 8.643], [3.756, 1.058, 14.488], [9.949, 4.189, 9.732], [8.378, 2.5, 11.232], [7.225, 1.28, 11.221], [4.433, 6.752, 5.056], [5.133, 9.379, 5.552], [1.373, 0.518, 8.887], [4.909, 5.558, 9.32], [9.427, 6.593, 10.994], [0.229, 7.246, 17.354], [8.955, 9.348, 6.693], [7.9, 9.073, 12.328], [5.259, 4.156, 5.112], [3.797, 7.854, 15.62], [1.021, 7.057, 15.913], [2.417, 8.191, 11.659], [7.916, 10.264, 11.125], [8.665, 5.248, 11.6], [8.358, 6.497, 7.946], [2.328, 1.427, 9.855], [6.284, 1.386, 12.501], [1.604, 2.878, 9.615], [4.256, 7.725, 7.494], [8.703, 6.786, 9.501], [9.012, 7.908, 11.835], [6.817, 6.023, 7.87], [6.466, 8.323, 12.167], [8.455, 9.633, 13.699], [2.182, 8.217, 15.564], [5.097, 0.71, 9.22], [9.848, 2.943, 7.669], [9.446, 10.3, 7.907], [1.533, 9.563, 18.784], [4.066, 5.213, 5.49], [4.458, 0.129, 15.688], [5.896, 3.523, 7.522], [5.955, 1.586, 5.597], [10.474, 4.151, 5.379], [6.244, 3.152, 5.976], [1.408, 8.662, 7.73], [2.59, 8.597, 5.489], [10.284, 9.016, 5.767], [8.441, 7.936, 7.266], [8.568, 3.961, 10.546], [0.524, 6.442, 10.887], [6.064, 0.06, 6.21], [7.864, 3.404, 5.79], [1.165, 8.214, 6.197], [2.559, 4.74, 5.042], [1.379, 4.453, 7.546], [6.382, 1.523, 9.831], [2.568, 1.006, 11.358], [1.242, 4.994, 5.994], [0.971, 6.608, 6.025], [2.643, 6.796, 9.292], [2.289, 1.928, 14.796], [0.489, 9.718, 8.622], [4.851, 9.9, 10.092], [7.192, 4.236, 9.696], [9.262, 3.897, 6.454], [3.867, 6.323, 8.283], [3.809, 1.693, 9.17], [5.434, 0.229, 7.71], [4.122, 8.143, 5.895], [1.098, 0.862, 14.71], [6.134, 4.733, 8.584], [9.126, 5.378, 7.096], [7.634, 10.082, 6.053], [3.843, 5.244, 7.089], [7.256, 0.359, 17.913], [5.546, 7.661, 23.141], [5.545, 10.384, 22.947], [8.678, 2.254, 20.141], [9.045, 7.66, 23.139], [7.297, 5.174, 24.902], [0.586, 7.799, 19.547], [8.172, 3.737, 16.252], [9.048, 10.384, 22.948], [0.295, 2.734, 24.952], [9.046, 3.881, 24.529], [8.93, 5.347, 20.59], [6.827, 4.906, 17.138], [3.795, 5.175, 24.902], [9.044, 2.41, 23.139], [3.549, 4.556, 15.176], [3.795, 7.983, 24.954], [7.295, 2.733, 24.958], [8.921, 9.767, 20.935], [0.086, 1.341, 21.309], [0.29, 6.22, 20.928], [9.047, 9.13, 24.531], [0.296, 7.983, 24.954], [0.296, 10.425, 24.905], [5.244, 0.179, 18.965], [4.005, 6.132, 19.52], [7.054, 6.38, 15.919], [2.462, 3.215, 13.814], [7.387, 6.448, 21.241], [7.437, 1.042, 21.326], [1.737, 5.588, 15.881], [0.294, 5.175, 24.902], [2.046, 3.88, 24.529], [1.835, 0.272, 20.665], [3.347, 9.399, 20.578], [5.891, 5.708, 18.883], [7.295, 10.423, 24.904], [4.941, 4.212, 16.565], [7.174, 8.858, 17.95], [9.047, 5.134, 22.945], [3.868, 6.207, 21.39], [2.046, 10.383, 22.947], [5.546, 5.135, 22.946], [5.546, 2.41, 23.142], [9.08, 8.03, 19.698], [5.546, 3.881, 24.529], [7.295, 6.546, 23.429], [2.458, 7.219, 18.93], [3.426, 10.463, 16.918], [3.535, 4.204, 19.482], [2.046, 2.409, 23.14], [8.983, 0.337, 19.226], [3.796, 2.734, 24.955], [3.795, 1.294, 23.43], [7.028, 7.457, 19.422], [7.296, 7.982, 24.956], [2.045, 5.134, 22.946], [2.046, 9.13, 24.53], [8.342, 5.721, 18.621], [7.045, 9.038, 20.863], [0.295, 6.545, 23.428], [5.546, 9.131, 24.531], [0.294, 1.295, 23.429], [2.045, 7.661, 23.138], [3.796, 10.424, 24.906], [3.864, 1.26, 21.33], [1.911, 1.639, 19.256], [3.55, 9.058, 18.516], [0.414, 9.184, 21.021], [7.295, 1.295, 23.431], [3.795, 6.546, 23.428], [5.24, 10.029, 20.856], [5.071, 8.083, 19.625], [10.417, 7.381, 14.779], [8.54, 8.299, 16.084], [0.559, 9.262, 13.461], [4.083, 6.567, 14.712], [4.188, 2.784, 12.22], [7.806, 3.765, 21.039], [0.643, 0.702, 17.316], [10.011, 3.729, 19.584], [6.302, 6.184, 13.731], [7.724, 1.755, 14.833], [8.66, 0.364, 16.511], [4.567, 9.156, 14.898], [10.197, 4.615, 17.295], [1.638, 3.732, 20.846], [3.991, 2.294, 18.125], [7.265, 2.295, 18.691], [5.494, 3.707, 21.004], [6.388, 8.281, 9.672], [2.429, 2.694, 16.233], [4.91, 4.324, 13.727], [4.281, 7.735, 17.124], [4.159, 9.713, 12.388], [5.873, 0.733, 16.167]]}, "structure_after_r2SCAN": {"cell_angstrom": [10.5, 10.5, 30.0], "elements": "O Si Si O O O Si O O O O Si O Si Si O Si Si O O O Si Si O O O O O O O O O Si O O O Si Si O O O Si O O O O Si O Si O Si O O O O Si O O Si Si O O Si Si O O Si O Si O O O Hf O O Hf O O Hf O O O Hf Hf Hf O O Hf O O Hf O O Hf O O O Hf O O O O O O Hf Hf O O O O O O O O O O O Hf Hf O O O O O O Hf Hf O O Hf O O Hf Hf Hf O O O O Hf O Hf Hf Hf O O Sr Sr O Sr O Sr O Sr Sr O O Sr Sr Sr O Sr Sr O O O Sr O", "tags": "110111100111101011111011101101111001010000000011000001100111110010010000122122112221122122111222111111122111211212221221112122122211222221111221111111111111111111111111", "positions_angstrom": [[0.497, 8.77, 9.933], [1.641, 7.575, 10.414], [0.545, 3.571, 8.643], [3.6, 1.159, 14.334], [9.954, 4.179, 9.726], [8.367, 2.495, 11.196], [7.207, 1.28, 11.176], [4.433, 6.752, 5.056], [5.133, 9.379, 5.552], [1.364, 0.523, 8.825], [4.908, 5.554, 9.306], [9.427, 6.607, 10.999], [0.173, 7.362, 17.142], [8.955, 9.348, 6.693], [7.917, 9.134, 12.316], [5.259, 4.156, 5.112], [3.738, 7.977, 15.486], [0.961, 7.167, 15.711], [2.458, 8.197, 11.596], [7.888, 10.268, 11.044], [8.677, 5.254, 11.587], [8.358, 6.497, 7.946], [2.311, 1.403, 9.829], [6.24, 1.37, 12.428], [1.609, 2.864, 9.582], [4.256, 7.725, 7.494], [8.722, 6.77, 9.484], [8.964, 7.934, 11.762], [6.817, 6.023, 7.87], [6.474, 8.385, 12.217], [8.525, 9.773, 13.61], [2.124, 8.332, 15.336], [5.097, 0.695, 9.221], [9.848, 2.943, 7.669], [9.446, 10.3, 7.907], [1.404, 9.74, 18.652], [4.066, 5.213, 5.49], [4.34, 0.286, 15.565], [5.896, 3.523, 7.522], [5.955, 1.586, 5.597], [10.474, 4.151, 5.379], [6.244, 3.152, 5.976], [1.408, 8.662, 7.73], [2.59, 8.597, 5.489], [10.284, 9.016, 5.767], [8.441, 7.936, 7.266], [8.573, 3.966, 10.552], [0.519, 6.447, 10.853], [6.064, 0.06, 6.21], [7.864, 3.404, 5.79], [1.165, 8.214, 6.197], [2.559, 4.74, 5.042], [1.379, 4.453, 7.546], [6.376, 1.54, 9.777], [2.498, 0.944, 11.32], [1.242, 4.994, 5.994], [0.971, 6.608, 6.025], [2.621, 6.767, 9.256], [2.179, 2.107, 14.691], [0.48, 9.717, 8.624], [4.872, 9.879, 10.074], [7.195, 4.254, 9.693], [9.262, 3.897, 6.454], [3.867, 6.323, 8.283], [3.796, 1.66, 9.155], [5.434, 0.229, 7.71], [4.122, 8.143, 5.895], [0.933, 1.108, 14.66], [6.134, 4.733, 8.584], [9.126, 5.378, 7.096], [7.634, 10.082, 6.053], [3.843, 5.244, 7.089], [7.1, 0.505, 17.779], [5.393, 7.802, 22.983], [5.392, 10.525, 22.79], [8.492, 2.414, 19.996], [8.893, 7.801, 22.982], [7.145, 5.315, 24.744], [0.47, 7.959, 19.44], [8.161, 3.894, 16.125], [8.895, 10.525, 22.79], [0.142, 2.874, 24.794], [8.893, 4.022, 24.371], [8.79, 5.464, 20.503], [6.791, 5.006, 17.102], [3.642, 5.316, 24.744], [8.891, 2.551, 22.982], [3.498, 4.68, 15.072], [3.642, 8.124, 24.796], [7.142, 2.874, 24.8], [8.83, 9.949, 20.777], [-0.126, 1.417, 21.121], [0.142, 6.37, 20.772], [8.894, 9.271, 24.373], [0.143, 8.124, 24.796], [0.144, 10.566, 24.747], [5.119, 0.324, 18.803], [3.887, 6.298, 19.346], [7.021, 6.504, 15.897], [2.36, 3.352, 13.66], [7.281, 6.627, 21.076], [7.256, 1.187, 21.149], [1.706, 5.716, 15.7], [0.142, 5.316, 24.744], [1.893, 4.021, 24.371], [1.722, 0.434, 20.543], [3.234, 9.562, 20.433], [5.794, 5.851, 18.755], [7.143, 10.564, 24.747], [4.904, 4.373, 16.424], [6.998, 9.02, 17.771], [8.894, 5.275, 22.787], [3.72, 6.296, 21.211], [1.894, 10.524, 22.79], [5.393, 5.276, 22.788], [5.393, 2.551, 22.984], [8.982, 8.26, 19.441], [5.393, 4.022, 24.371], [7.142, 6.687, 23.271], [2.329, 7.389, 18.785], [3.295, 10.617, 16.77], [3.379, 4.385, 19.249], [1.893, 2.55, 22.982], [8.812, 0.527, 19.044], [3.643, 2.875, 24.797], [3.642, 1.435, 23.272], [6.918, 7.627, 19.282], [7.143, 8.123, 24.798], [1.892, 5.275, 22.788], [1.893, 9.271, 24.372], [8.265, 5.877, 18.494], [6.95, 9.201, 20.695], [0.142, 6.686, 23.27], [5.394, 9.272, 24.373], [0.141, 1.436, 23.271], [1.892, 7.802, 22.98], [3.643, 10.565, 24.748], [3.725, 1.421, 21.164], [1.788, 1.821, 19.138], [3.423, 9.222, 18.392], [0.306, 9.313, 20.899], [7.142, 1.436, 23.273], [3.642, 6.687, 23.27], [5.146, 10.188, 20.716], [4.956, 8.237, 19.486], [10.363, 7.484, 14.57], [8.532, 8.398, 16.093], [0.57, 9.476, 13.485], [4.076, 6.695, 14.582], [4.141, 2.78, 12.239], [7.617, 3.913, 20.894], [0.446, 0.917, 17.294], [9.862, 3.856, 19.473], [6.315, 6.21, 13.758], [7.686, 1.926, 14.773], [8.522, 0.481, 16.371], [4.507, 9.304, 14.8], [10.154, 4.794, 17.226], [1.537, 3.93, 20.695], [3.906, 2.438, 18.027], [7.075, 2.494, 18.506], [5.299, 3.875, 20.875], [6.413, 8.227, 9.831], [2.436, 2.896, 16.089], [4.875, 4.394, 13.606], [4.154, 7.872, 17.002], [4.162, 9.728, 12.391], [5.738, 0.939, 16.002]]}, "run_times": ["melt and quench of 2 cells with the learned potential PET-MAD, 64 runs (168 atoms): 3,206 to 5,577 s each on 4 vCPUs (AMD EPYC, Intel Xeon).", "r²SCAN relaxation, 128 runs (168 atoms): 98 to 1,326 s each on 16 vCPUs (AMD EPYC, Intel Xeon).", "HSE06 single point, 4 runs (168 atoms): 426 to 1,154 s each on 16 vCPUs (AMD EPYC, Intel Xeon)."]}